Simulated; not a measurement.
{"formula": "C7H5Cl3O", "space_group": "P2_1/c", "property": "spin–orbit splittings at the band edges", "method": {"name": "r²SCAN with spin–orbit coupling", "program": "dft", "known_error": "In our tests on 11 semiconductors with no atom heavier than tellurium, r²SCAN's split-off energies were typically 5% under the measured ones (in Carrier and Wei, arXiv:cond-mat/0403409), while its gaps are usually too narrow, and its spin splittings have had only one test against measurement (Sakano et al., arXiv:1205.3005)."}, "notes": ["The bands, and so the gap, were made self-consistent with spin–orbit coupling, with no atom moved.", "The crystal has an inversion, which with time reversal keeps every level twofold, so no band's spins are split.", "Coordinates of k are in the reciprocal axes of the conventional cell.", "The remaining notes are on the crystal's structure and ground state.", "In a crystal of molecules, the gap in r²SCAN+rVV10 was typically 35 to 45% narrower than by G₀W₀ in our tests."], "structure": {"cell": {"a": 14.618, "b": 3.904, "c": 16.012, "beta": 119.75}, "sites": [["C", "4e", 0.0266, 0.193, 0.1129], ["C", "4e", 0.2099, 0.091, 0.1944], ["C", "4e", 0.2518, 0.0245, 0.2926], ["C", "4e", 0.2745, 0.2375, 0.6665], ["C", "4e", 0.3532, 0.1209, 0.3607], ["C", "4e", 0.3764, 0.1381, 0.7328], ["C", "4e", 0.4141, 0.2109, 0.8292], ["H", "4e", 0.0274, 0.2351, 0.1807], ["H", "4e", 0.0445, 0.5573, 0.4379], ["H", "4e", 0.0319, 0.0619, 0.583], ["H", "4e", 0.3835, 0.0642, 0.436], ["H", "4e", 0.4242, 0.004, 0.7091], ["O", "4e", 0.1135, 0.5235, 0.6281], ["Cl", "4e", 0.1741, 0.684, 0.83], ["Cl", "4e", 0.2262, 0.145, 0.5466], ["Cl", "4e", 0.4585, 0.5864, 0.5879]], "relaxed_in": "r²SCAN+rVV10", "starting_structure": "a measured one from the Crystallography Open Database"}, "values": {"r²SCAN_gap_without_the_coupling_eV": 4.17, "r²SCAN_gap_with_the_coupling_eV": 4.16, "valence_top_at": "near k = (0.42, 0, −0.33)", "conduction_bottom_at": "near k = (0.54, 0, −0.37)", "valence_spin_splitting_meV": 0, "valence_spin_splitting_coefficient_α_eV_Å": 0, "conduction_spin_splitting_meV": 0, "conduction_spin_splitting_coefficient_α_eV_Å": 0}, "ground_state": {"method": "r²SCAN+rVV10", "program": "dft", "energy_above_hull_meV_per_atom": 279, "magnetic_order": "none"}, "notes_on_the_results": {"notes": ["Without the coupling, neither edge is a threefold level that lies clear of the other bands, so no split-off energy is given."]}, "run_times": {"this_property": ["r²SCAN single point, 2 runs (64 atoms): 9 s (18 k-points) and 32 s (56 k-points) on 16 vCPUs.", "r²SCAN single point with band energies, 3 runs (64 atoms, 18 k-points): from 20 s (bands at 43 k-points) to 40 s (bands at 63 k-points) on 16 vCPUs (AMD EPYC), summing to 83 s.", "r²SCAN+SOC single point with band energies (64 atoms, 18 k-points, with a search for the band edges over many further k-points): 2.4 min on 16 vCPUs (Intel Xeon).", "Together these used 71 vCPU-minutes."]}}